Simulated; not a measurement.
{"formula": "SrCoSb2", "space_group": "P2_1/m", "property": "magnetic ground state among collinear orders", "method": {"name": "r²SCAN+rVV10", "program": "dft", "known_error": "On metals of V to Ni other than oxides and halides in our tests, it told rightly whether a magnet has a net moment or is an antiferromagnet in 82 of 96, made strong magnets' net moments 14% too large on average, and gave moments to 13 of 22 that have no magnetic order. Its competing phases and elements may have used any of our builds. Put on one zero, their energies agreed within 0.13 meV per atom in nine of ten, but about one magnetic run in fifty ended in another state."}, "notes": ["The moments are spins alone, and a site's is that within a sphere whose radius is about 0.4 of its atom's shortest bond.", "The values with spin–orbit coupling rest on a further run, with no atom moved and the spins started along c. All the others leave it out.", "r²SCAN puts the magnetic metals Cr, Fe and Co too low in energy beside many of their compounds, so one that has been made can seem unstable, most of all where that element is among its competing phases.", "Plain r²SCAN's moments in the antiferromagnetic metals that we tested were about right where the measured ones are large, but 1 to 2 μB too high where those are about 2 μB or less. Plain r²SCAN also gives moments, small or large, to many metals that have no magnetic order."], "caution": "Some of these results are doubtful; see the notes after them.", "values": {"magnetic_order": "antiferromagnetic", "kind_of_order_is_decided_in_this_method": true, "net_moment_μB_per_formula_unit": 0.0, "site_moments_μB": {"Co": [1.57, -1.57]}, "with_spin_orbit": {"sizes_of_spin_moments_μB": {"Co": 1.56}}, "without_it_on_the_same_k_points": {"sizes_of_spin_moments_μB": {"Co": 1.57}}, "list_of_orders": [{"order": "spins opposed in half of the Co–Co pairs at 3.09 Å, all at 4.36 Å and all at 10.63 Å", "energy_meV_per_magnetic_atom": -9.2}, {"order": "spins opposed in half of the Co–Co pairs at 3.09 Å, all at 4.36 Å and none at 10.63 Å", "energy_meV_per_magnetic_atom": -6.3}, {"order": "spins opposed in half of the Co–Co pairs at 3.09 Å, half at 4.36 Å and none at 10.63 Å", "energy_meV_per_magnetic_atom": -5.4}, {"order": "the ground state's order (spins opposed in half of the Co–Co pairs at 3.09 Å, half at 4.36 Å and all at 10.63 Å)", "energy_meV_per_magnetic_atom": -3.8}, {"order": "parallel spins (1.0 μB on Co)", "energy_meV_per_magnetic_atom": 0}, {"order": "spins opposed in all of the Co–Co pairs at 3.09 Å, none at 4.36 Å and none at 10.63 Å", "energy_meV_per_magnetic_atom": 102}]}, "structure": {"cell": {"a": 4.426, "b": 4.375, "c": 10.648, "beta": 91.75}, "sites": [["Sr", "2e", 0.2434, 0.25, 0.2514], ["Co", "2e", 0.7241, 0.25, 0.4993], ["Sb", "2e", 0.2417, 0.25, 0.6217], ["Sb", "2e", 0.7191, 0.25, 0.0025]], "relaxed_in": "r²SCAN+rVV10", "starting_structure": "a calculated one from the Alexandria database"}, "ground_state": {"method": "r²SCAN+rVV10", "program": "dft", "energy_above_hull_meV_per_atom": 102}, "notes_on_the_results": {"notes": ["By their coarse meshes of k-points, the list's energies can be several meV off.", "The crystal's relaxation began in space group P4/nmm with 8 atoms in the primitive cell, and didn't keep that symmetry.", "Spins are opposed in all of the Co–Co pairs at 2.95 Å and in none at 3.28 Å. The spins form (1 0 −1) layers 1.9 to 2.3 Å apart, two up and two down. In the usual tetragonal axes of the undistorted crystal, they are (101) layers.", "This is the lowest state found from 13 collinear starts. The list's distances and energies, per Co, are from rougher runs with fewer k-points, on the structure relaxed from parallel spins. With the two compared states relaxed and with the full k-points, this state lies 71 meV per Co below parallel spins. The order that is lowest in the list ends 26 meV per Co above this one. The list leaves out further states, from −2.7 up.", "By our own fit to the orders' energies, the couplings compete. So a non-collinear order, which this search leaves out, may be lower.", "This order ends lower than in the list, after a relaxation that strains the crystal by up to 2.4% and shifts atoms by up to 0.14 Å."]}}